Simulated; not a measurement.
{"formula": "Ba2In2Bi2P", "space_group": "C2/m", "property": "Bader charges", "method": {"name": "r²SCAN+rVV10, with Bader's analysis of the density", "program": "our DFT code", "known_error": "In our tests on over 100 crystals, our DFT code's and VASP's mean charges of an element differed by 0.01 e in the median, and by about 0.3 e at most, in perchlorates, where our DFT code's match a calculation with all the electrons."}, "notes": ["A Bader charge is not an oxidation state: in a salt it's usually smaller, and in an alloy it also counts how the atoms share the space.", "Our own script averages the atoms' charges, and gives any maximum of the density on a bond between two like atoms of a non-metal or metalloid to those atoms.", "Electrons between the atoms, as in an electride, count as an atom's unless the density has a maximum there.", "The values leave out spin–orbit coupling."], "structure": {"cell": {"a": 13.07, "b": 4.347, "c": 8.596, "beta": 110.59}, "sites": [["Ba", "4i", 0.4966, 0, 0.7342], ["In", "4i", 0.2117, 0, 0.0999], ["Bi", "4i", 0.2108, 0, 0.6163], ["P", "2a", 0, 0, 0]], "relaxed_in": "r²SCAN+rVV10", "starting_structure": "a calculated one from the Alexandria database"}, "values": {"mean_charges_e": {"Ba": 1.26, "In": 0.17, "Bi": -0.7, "P": -1.47}, "mean_basin_volumes_Å3": {"Ba": 29.4, "In": 27.2, "Bi": 41.9, "P": 31.7}}, "ground_state": {"method": "r²SCAN+rVV10", "program": "our DFT code", "energy_above_hull_meV_per_atom": 65, "magnetic_order": "none"}, "run_times": {"this_property": ["Our DFT code, r²SCAN+rVV10 single point with Bader charges (7 atoms, 432 k-points): 22 s on 16 vCPUs (Intel Xeon)."]}}